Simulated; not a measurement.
{"formula": "Y6FeBr10", "space_group": "P-1", "property": "refractive index and optical absorption", "method": {"name": "r²SCAN+rVV10 by independent particles, moved to HSE06's gap, without excitons, local fields, phonons or spin–orbit coupling", "program": "dft", "known_error": "We have no test on magnets, and in our tests on 54 other crystals with direct gaps over 1.2 eV, it missed the refractive index measured below the gap by 3% on average."}, "notes": ["HSE06 can hold up moments and open a false gap in a compound that is really a metal, as many with one d electron or a mixed valence are.", "The onsets share the error of HSE06's gap. In our tests on 44 magnetic insulators of 3d metals, HSE06 missed the measured gap, mostly an edge of absorption, by 0.7 eV on average, and was usually too wide.", "Coordinates of k are in the reciprocal axes of the conventional cell.", "The remaining notes are on the crystal's structure and ground state.", "Without a U, the gap in r²SCAN+rVV10 of a compound with moments on an open d shell can be several times too narrow.", "r²SCAN+rVV10 can choose the wrong magnetic order, or give one to a crystal that really has none."], "caution": "Some of these results are doubtful; see the notes after them.", "values": {"refractive_index_at_long_wavelengths": 2.42, "electronic_permittivity": 5.85, "refractive_index_at_589_nm": 2.6, "refractive_index_at_589_nm_by_polarisation": {"at 16° from a": 2.55, "at 16° from c": 2.59, "at 46° from b": 2.66}, "birefringence_at_long_wavelengths": 0.192, "birefringence_at_589_nm": 0.104, "abbe_number": null, "onset_of_direct_absorption_at_1_per_μm_eV": 0.79, "onset_above_band_gap_eV": 0.13, "onset_of_direct_absorption_at_10_per_μm_eV": 2.45, "direct_absorption_at_589_nm_per_μm": 6.9, "efficiency_of_an_ideal_solar_cell_0.5_μm_thick_by_direct_absorption_percent": 13.5}, "structure": {"cell": {"a": 7.226, "b": 8.925, "c": 8.934, "alpha": 108.23, "beta": 97.24, "gamma": 105.99}, "sites": [["Y", "2i", 0.0275, 0.7073, 0.9104], ["Y", "2i", 0.1185, 0.0424, 0.7564], ["Y", "2i", 0.3726, 0.1414, 0.1841], ["Fe", "1a", 0, 0, 0], ["Br", "2i", 0.0895, 0.3719, 0.819], ["Br", "2i", 0.1988, 0.7307, 0.6392], ["Br", "2i", 0.2651, 0.0883, 0.4657], ["Br", "2i", 0.3637, 0.4666, 0.2786], ["Br", "2i", 0.4516, 0.8158, 0.0897]], "relaxed_in": "r²SCAN+rVV10", "starting_structure": "a guess, made by putting other elements into another crystal's structure, and relaxing or resizing it with learned potentials"}, "ground_state": {"method": "r²SCAN+rVV10", "program": "dft", "energy_above_hull_meV_per_atom": 0, "magnetic_order": "ferrimagnetic", "kind_of_order_is_decided_in_this_method": false}, "notes_on_the_results": {"notes": ["Every transition is moved up by 0.40 eV, which makes the least direct gap 0.71 eV, as in HSE06. The band gap in HSE06 is 0.67 eV, and without phonons nothing is absorbed between the two.", "The transition across r²SCAN+rVV10's least direct gap, at the zone-boundary point k = (0, 0.5, 0), is forbidden or nearly so: its Kane energy 2|p|²/m is under 0.01 eV. The first transition at that point whose mean Kane energy is 1 eV or more lies 2.78 eV higher.", "Some polarisation reaches 1 per μm at 0.74 eV, but from 1.15 to 1.56 eV none does, and only at 1.95 eV do they all. The first polarisation lies at 7° from c and the last at 52° from c, 57° apart. In between, the strongest absorption falls back to 0.00 per μm, at 1.40 eV.", "Up to 8 eV, the mean ε₂, smoothed by 0.1 eV, has peaks of 1.5 at 0.9 eV, 3.5 at 2.9 eV and 5.2 at 4.6 eV.", "Light of 589 nm lies above the direct gap, so the index there is the real part of a complex one, which we haven't tested and which can change fast with the wavelength. The mean index rises by 0.2286 from 656 to 486 nm, for an Abbe number of 7.0, which doesn't count, since the crystal absorbs at or near those wavelengths.", "Sunlight (AM1.5G) offers 61.1 mA/cm² above the band gap of 0.67 eV, of which a film 500 nm thick on a mirror, with no reflection at its front, absorbs 38.4. With only the radiative loss of a perfect absorber with that gap, a film's efficiency would be 13.5%. That is as uncertain as the absorption near the edge.", "The shift exceeds the gap that it corrects, so the strength of the absorption near the edge is uncertain. Where that absorption is strong, the index is uncertain too, even at long wavelengths. In a magnet one shift for all transitions is crude, and those within an ion's own shell, which colour many such crystals, are missing.", "A weaker band lies below the main absorption, and the onset at 1 per μm may be either's."]}, "run_times": {"this_property": ["HSE06 single point with band energies, 3 runs (17 atoms, 18 k-points, spin-polarised): from 40 s to 70 s (both of those: bands at 6 k-points) on 32 vCPUs, summing to 2.9 min.", "PBEsol+U single point, 6 runs (17 atoms, 8 k-points, spin-polarised): 26 to 43 s each on 4 vCPUs (Intel Xeon), summing to 3.6 min.", "PBEsol+U search for the lowest filling of the orbitals (17 atoms, 8 k-points, spin-polarised, light settings): 51 s on 4 vCPUs (Intel Xeon).", "r²SCAN+rVV10 single point with independent-particle optics (17 atoms, 96 k-points, 48-point k-mesh for the optics, 202 bands, k·p interpolation between the k-points, spin-polarised): 4.4 min on 16 vCPUs (Intel Xeon).", "r²SCAN+rVV10 single point with independent-particle optics (17 atoms, 96 k-points, 1 k-point for the optics, 58 empty bands, spin-polarised): 3.7 min on 16 vCPUs (Intel Xeon).", "Together these used 4.0 vCPU-hours."]}}